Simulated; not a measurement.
{"material": "amorphous Zn₇₄Hf₁₅Sn₁₁ oxide", "family": "amorphous oxide semiconductors", "design": {"base": "Zn", "second": "Sn", "second_percent": 11, "third": "Hf", "third_percent": 15, "fourth": null, "fourth_percent": 0}, "nominal_atomic_percent": {"Hf": 6.64, "O": 55.75, "Sn": 4.87, "Zn": 32.74}, "method": "One cell of this glass, which learned potentials quenched from the melt and DFT then relaxed. One cell's values scatter about the glass's. Springs kept the hot anions from pairing. So fast a quench leaves more disorder than a real glass has, and the composition may really crystallise or unmix. VASP then calculated the cells in r²SCAN+rVV10 at one k-point, without spin. A cell counts as relaxed if no force is over 0.15 eV/Å. A learned potential proposes how the ions follow a strain or a field, and directions in which it slides are pinned. That can leave one cell's modulus a fifth too high. The moduli are Voigt's averages, an upper bound. Neighbours are counted within 1.32 times the cation's usual distance to its three nearest anions, and their means are over the cations. The mean bond length averages each kind of bond's median. The formation energy is from the elements' crystals and molecules, whose runs had their own cutoff and k-meshes, with no correction. The electrons' responses are plain r²SCAN's. ε∞ is from our DFT code, by perturbation theory on a 3×3×3 mesh, with the cells as VASP had relaxed them. The ions' part of κ is VASP's, with Born charges from a finite field at one k-point. The spectrum is VASP's, of independent electrons on a 3×3×3 mesh, with the empty bands raised by HSE06's shift. Tauc's line is fitted where α is 30,000 to 200,000 per cm, and no gap is given where it ends well below the cells' lowest transitions. The index is at 633 nm, from our DFT code's ε∞, with that spectrum's dispersion.", "check_against_measurements": {"summary": "Against measurements on dense films and bulk glasses of oxides and oxynitrides, this method's mean error, and its root-mean-square error in a change, were: density 1% low and 5% (45 cases); Young's modulus 18% low and 21% (29 cases); index 1% high and 3% (34 cases); dielectric constant κ 3% low and 37% (76 cases); Tauc gap 13% low and 23% (31 cases, and 1 with no value). Over amorphous materials of all sorts, they were 1% high and 2% for 50 bond lengths, and 1% high and 13% for 53 coordination numbers. No formation energy or thermal conductivity was compared. Those cases had ε∞ from VASP's finite field at one k-point, so the index and κ with our DFT code's ε∞ haven't been compared with measurements.", "properties": {"density": {"bar": "met", "least_change_taken_as_resolved": "12%"}, "Young's modulus": {"bar": "missed, with an error in a change of 21% (23% among films), against a bar of 11% and 64% for predicting no change", "least_change_taken_as_resolved": "26%"}, "refractive index": {"bar": "missed, with an error in a change of 4.1% among films, against a bar of 3.5% and 19% for predicting no change", "least_change_taken_as_resolved": "7%"}, "dielectric constant κ": {"bar": "missed, with an error in a change of 37% (45% among films), against a bar of 15% and 90% for predicting no change", "least_change_taken_as_resolved": "57%"}, "mean bond length": {"bar": "missed, with an error in a change of 2.7% among films, against a bar of 2% and 22% for predicting no change", "least_change_taken_as_resolved": "4%"}, "mean coordination number": {"bar": "missed, with an error in a change of 13% (15% among films), against a bar of 10% and 69% for predicting no change", "least_change_taken_as_resolved": "17%"}}}, "atoms_in_the_cell": {"Hf": 7, "O": 57, "Sn": 5, "Zn": 33}, "density_g_per_cm3": 6.755, "youngs_modulus_gpa": 113.818, "mean_coordination": 4.778, "mean_bond_length_angstrom": 2.023, "formation_energy_ev_per_atom": -2.032, "static_dielectric_constant": 15.28, "refractive_index": 2.111, "bulk_modulus_gpa": 120.107, "shear_modulus_gpa": 42.404, "electronic_dielectric_constant": 4.277, "hse06_gap_between_levels_at_gamma_ev": 2.955, "failures": [], "structure_from_the_learned_potential": {"cubic_cell_side_angstrom": 10.685, "positions_angstrom": {"Hf": [[10.522, 2.837, 0.799], [8.057, 10.323, 0.02], [10.563, 3.566, 6.758], [10.078, 9.103, 6.185], [9.82, 8.037, 3.102], [6.553, 9.961, 7.808], [2.289, 3.459, 9.098]], "O": [[4.965, 0.862, 3.786], [8.893, 9.39, 1.878], [6.68, 5.749, 0.224], [0.554, 3.216, 2.763], [9.035, 7.755, 4.952], [8.788, 1.597, 0.312], [9.142, 4.932, 7.423], [3.687, 8.933, 3.868], [6.009, 1.783, 1.09], [10.295, 6.238, 2.192], [0.387, 1.0, 1.748], [6.439, 5.976, 5.442], [3.574, 4.945, 8.74], [1.426, 4.086, 0.2], [1.761, 0.903, 4.378], [3.881, 7.619, 0.193], [8.519, 1.42, 3.406], [7.186, 8.8, 9.406], [3.454, 3.263, 3.114], [8.429, 10.14, 6.749], [6.641, 9.242, 4.055], [3.316, 0.217, 1.429], [8.905, 3.888, 1.848], [0.973, 8.618, 2.0], [7.945, 6.878, 2.594], [1.595, 2.592, 7.321], [5.958, 0.619, 6.391], [6.273, 9.558, 1.084], [6.375, 3.17, 8.902], [1.007, 8.026, 5.099], [9.86, 9.921, 9.915], [10.063, 2.246, 5.388], [2.916, 7.545, 7.587], [6.148, 5.97, 8.082], [1.043, 6.9, 9.976], [5.224, 6.68, 2.857], [1.06, 4.981, 7.978], [4.278, 4.423, 0.585], [7.091, 0.651, 9.227], [4.208, 2.792, 5.924], [3.668, 2.04, 9.425], [0.66, 10.08, 7.424], [9.009, 6.912, 10.173], [6.412, 3.638, 3.224], [10.119, 10.035, 4.291], [0.891, 1.851, 9.905], [3.369, 5.98, 5.465], [2.09, 9.635, 9.887], [5.72, 8.535, 6.467], [9.515, 4.278, 10.112], [0.664, 5.0, 5.381], [4.735, 9.982, 8.765], [7.148, 3.009, 6.08], [3.259, 10.339, 6.212], [2.228, 5.954, 2.657], [9.437, 2.166, 7.921], [10.574, 7.443, 7.536]], "Sn": [[10.19, 5.858, 8.944], [8.557, 5.635, 1.041], [10.58, 1.416, 3.668], [4.96, 9.976, 5.097], [1.561, 6.535, 6.416]], "Zn": [[2.606, 4.287, 1.689], [5.6, 2.512, 7.248], [0.535, 8.701, 9.097], [5.37, 4.712, 9.491], [2.979, 9.539, 7.995], [8.246, 2.749, 9.351], [10.645, 0.786, 8.579], [2.524, 0.78, 10.377], [7.169, 7.726, 5.309], [7.654, 2.452, 2.028], [7.307, 4.862, 6.789], [0.549, 4.999, 3.466], [4.833, 6.658, 6.771], [3.497, 7.012, 3.707], [5.887, 2.427, 4.655], [1.237, 6.757, 1.183], [6.432, 8.137, 2.399], [5.09, 3.326, 1.886], [8.368, 1.497, 6.327], [7.211, 6.899, 9.337], [5.22, 0.233, 1.957], [3.029, 1.374, 3.006], [5.174, 8.916, 10.255], [4.899, 6.169, 1.062], [8.099, 10.334, 3.602], [2.924, 6.661, 9.363], [2.727, 9.044, 1.077], [0.098, 10.013, 0.964], [2.035, 9.63, 4.685], [6.616, 5.475, 3.617], [5.492, 1.689, 9.906], [2.688, 1.526, 6.14], [3.523, 4.185, 4.817]]}}, "structure_relaxed_by_dft": {"cubic_cell_side_angstrom": 10.649, "positions_angstrom": {"Hf": [[10.522, 2.802, 0.769], [8.051, 10.273, 0.022], [10.507, 3.532, 6.725], [10.039, 9.056, 6.209], [9.788, 8.043, 3.118], [6.444, 9.899, 7.794], [2.296, 3.443, 9.031]], "O": [[4.976, 0.899, 3.761], [8.841, 9.351, 1.867], [6.675, 5.689, 0.27], [0.629, 3.177, 2.719], [9.001, 7.731, 4.995], [8.746, 1.591, 0.263], [9.104, 4.902, 7.415], [3.64, 8.942, 3.623], [6.011, 1.876, 1.085], [10.272, 6.253, 2.183], [0.297, 0.965, 1.718], [6.391, 5.923, 5.466], [3.56, 4.95, 8.66], [1.419, 4.082, 0.153], [1.738, 0.906, 4.301], [3.853, 7.607, 0.283], [8.46, 1.415, 3.393], [7.109, 8.756, 9.381], [3.48, 3.329, 3.105], [8.392, 10.078, 6.795], [6.61, 9.188, 4.034], [3.366, 0.335, 1.425], [8.964, 3.873, 1.884], [0.974, 8.621, 2.163], [7.924, 6.851, 2.626], [1.586, 2.564, 7.268], [5.91, 0.59, 6.367], [6.237, 9.544, 1.069], [6.377, 3.198, 8.818], [0.99, 7.997, 5.094], [9.792, 9.853, 9.816], [10.016, 2.223, 5.352], [2.847, 7.51, 7.595], [6.114, 5.977, 8.087], [1.044, 6.845, 9.959], [5.22, 6.647, 2.878], [1.047, 4.94, 7.939], [4.246, 4.411, 0.536], [6.97, 0.617, 9.209], [4.184, 2.783, 5.884], [3.697, 2.019, 9.302], [0.791, 9.987, 7.444], [8.987, 6.881, 10.169], [6.447, 3.666, 3.204], [10.069, 9.998, 4.313], [0.939, 1.824, 9.855], [3.341, 5.997, 5.456], [1.912, 9.576, 10.223], [5.626, 8.493, 6.408], [9.478, 4.242, 10.085], [0.653, 4.959, 5.343], [4.565, 9.869, 8.682], [7.142, 2.967, 6.061], [3.225, 10.276, 6.024], [2.226, 5.943, 2.634], [9.424, 2.129, 7.902], [10.512, 7.401, 7.521]], "Sn": [[10.157, 5.817, 8.935], [8.554, 5.609, 1.076], [10.519, 1.405, 3.63], [4.938, 9.941, 5.0], [1.527, 6.491, 6.396]], "Zn": [[2.576, 4.283, 1.659], [5.559, 2.455, 7.21], [0.577, 8.628, 9.099], [5.345, 4.701, 9.459], [2.87, 9.49, 7.779], [8.219, 2.759, 9.305], [10.607, 0.737, 8.573], [2.613, 0.718, 10.27], [7.129, 7.68, 5.334], [7.664, 2.474, 1.996], [7.257, 4.811, 6.816], [0.536, 4.97, 3.426], [4.788, 6.618, 6.775], [3.487, 6.982, 3.689], [5.923, 2.437, 4.613], [1.25, 6.821, 1.199], [6.417, 8.104, 2.361], [5.097, 3.408, 1.897], [8.336, 1.446, 6.324], [7.193, 6.865, 9.348], [5.271, 0.311, 1.936], [3.027, 1.463, 2.984], [5.093, 8.909, 10.224], [4.893, 6.142, 1.08], [8.05, 10.292, 3.557], [2.942, 6.652, 9.391], [2.856, 9.064, 1.449], [0.306, 9.961, 0.829], [1.964, 9.582, 4.496], [6.659, 5.487, 3.639], [5.497, 1.761, 9.892], [2.661, 1.517, 6.049], [3.518, 4.205, 4.821]]}}, "run_times": ["r²SCAN response to a field in our DFT code, 4 runs (99 to 102 atoms): 33 to 38 s each on one H100."]}